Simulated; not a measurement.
{"formula": "Ti3NiPt2Ga2Al", "space_group": "Amm2", "property": "altermagnetism and spin splitting", "method": {"name": "r²SCAN", "program": "dft", "known_error": "Its classing of a given order agreed with a second analysis for all 137 antiferromagnets in our tests, so it is as sure as the calculated order and structure."}, "notes": ["In the calculated order, spins are parallel out to 3.04 Å, and opposed in all of the Ti2–Ti2 pairs at 3.85 Å and in all of the Ti1–Ti2 pairs at 3.93 Å. An element's sites are numbered as they come in the structure. The real crystal's pattern can be another.", "The values leave out spin–orbit coupling.", "The remaining notes are on the crystal's structure and ground state.", "r²SCAN can give a metal moments that are too large, or that the real one lacks, and can choose the wrong order."], "caution": "The crystal's structure or ground state is in some doubt; see the notes after the results.", "structure": {"cell": {"a": 3.04, "b": 12.381, "c": 7.128}, "sites": [["Ti", "2a", 0, 0, 0], ["Ti", "4d", 0, 0.191, 0.4405], ["Ni", "2a", 0, 0, 0.6273], ["Pt", "4e", 0.5, 0.1641, 0.1295], ["Ga", "4e", 0.5, 0.1354, 0.7597], ["Al", "2b", 0.5, 0, 0.3604]], "relaxed_in": "r²SCAN", "starting_structure": "a calculated one from the Open Quantum Materials Database"}, "values": {"is_altermagnet": false, "largest_spin_moment_within_a_sphere_μB": 0.4}, "ground_state": {"method": "r²SCAN", "program": "dft", "energy_above_hull_meV_per_atom": 0, "magnetic_order": "antiferromagnetic", "kind_of_order_is_decided_in_this_method": false}, "notes_on_the_results": {"notes": ["It isn't an altermagnet, since a translation takes one spin's atoms to the other's, which makes the two spins' bands the same at every k-point. None of the orders that were searched is one.", "The remaining notes are on the crystal's structure and ground state.", "The magnetic order is undecided, since the lowest states are too close to rank with confidence."]}}